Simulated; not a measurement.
{"formula": "Cs2CdSiSe4", "space_group": "Fddd", "property": "orbital make-up of the electronic states", "method": {"name": "r²SCAN+rVV10, with Löwdin's projections of the states", "program": "our DFT code", "known_error": "In our tests on 61 crystals, our DFT code and VASP agreed within 0.05 eV on a centre and 1 point on a share nine times in ten, but another choice of orbitals often changes a share by 10 to 60% of itself, and typically moves a centre by 0.1 eV, or by 0.3 for an early metal's d and 0.7 for a metal's p."}, "notes": ["Our DFT code projects the states on free atoms' orbitals, made orthogonal by Löwdin's method, and our own script averages over energy, so counts and shares are approximate.", "A shell's centre is the mean energy of the middle 80% of its filled states, over all its element's atoms, and its marks are the means around their 10% and 90% points. Its count includes its share of the bonds, so a formally empty shell has one too.", "In our tests against measurement (in arXiv:1505.05245 and arXiv:2007.11150), r²SCAN put the d states of Zn and Cd 1.6 to 3.2 eV too high.", "Energies are from the valence-band top, and states are counted down to −17 eV. A shell may have gaps between its marks, so its centre is a mean and needn't be a level. Weight in a distant band can pull a mark far out, and the centre too.", "The shares of the highest filled and the lowest empty state are means over any states that are degenerate with them. Those within 0.3 eV can differ, since a flatter band nearby can outweigh that state.", "The empty d shell of Cs isn't projected on, so the other atoms' shares take in part of that weight.", "These states are calculated without spin–orbit coupling, which would split Cs 5p and Se 4p.", "The remaining notes are on the crystal's structure and ground state.", "The gap in r²SCAN+rVV10 is typically 20 to 30% too narrow, by our tests."], "caution": "Some of these results are doubtful; see the notes after them.", "values": {"filled_shells": {"Cs 5p": {"electrons_per_atom": 6.0, "centre_eV": -8.27, "lower_mark_eV": -8.5, "upper_mark_eV": -8.0}, "Cd 4d": {"electrons_per_atom": 10.0, "centre_eV": -7.95, "lower_mark_eV": -8.2, "upper_mark_eV": -7.7}, "Si 3p": {"electrons_per_atom": 2.3, "centre_eV": null, "lower_mark_eV": null, "upper_mark_eV": -3.0}, "Se 4p": {"electrons_per_atom": 4.9, "centre_eV": -1.74, "lower_mark_eV": -4.5, "upper_mark_eV": -0.3}}, "shares_within_0.3_eV_of_the_valence_band_top_percent": {"Se 4p": 95, "Cd 4d": 1, "the rest": 3}, "shares_within_0.3_eV_of_the_conduction_band_bottom_percent": {"Se 4p": 34, "Si 3p": 1, "the rest": 65}, "shares_of_the_highest_filled_state_percent": {"Se 4p": 95, "Cd 4d": 2, "Si 3p": 1, "the rest": 2}, "shares_of_the_lowest_empty_state_percent": {"Se 4p": 11, "the rest": 89}}, "structure": {"origin_choice": 2, "cell": {"a": 6.383, "b": 13.709, "c": 25.235}, "sites": [["Cs", "16g", 0.125, 0.125, 0.3028], ["Cd", "8a", 0.125, 0.125, 0.125], ["Si", "8b", 0.125, 0.125, 0.625], ["Se", "32h", 0.0841, 0.2793, 0.8224]], "relaxed_in": "r²SCAN+rVV10", "starting_structure": "a calculated one from the Alexandria database"}, "ground_state": {"method": "r²SCAN+rVV10", "program": "our DFT code", "energy_above_hull_meV_per_atom": 27, "magnetic_order": "none"}, "notes_on_the_results": {"notes": ["Part of Si 3p lies far down, among the s bands, which pull its lower mark down to −12.3 eV, and can pull its centre too, which comes out at −5.82 eV, so neither is given as a value.", "The highest energy at which Cs 5p holds most of the states is −8.11 eV, with no empty range between that and the next filled states.", "The rest of the states lies in shells that aren't named, such as most elements' outer s, or in no orbital, as between the atoms. At the conduction-band bottom it is so large that the named shells are a poor description. Most metals' empty p shells aren't projected on, so their neighbours' counts and shares take in part of that weight."]}, "run_times": {"this_property": ["Our DFT code, r²SCAN+rVV10 single point with density of states (16 atoms, 5×5×5 k-mesh, 10×10×10 k-mesh for the density of states): 2.5 min on 16 vCPUs (Intel Xeon)."]}}